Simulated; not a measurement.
{"formula": "BaZnBe2F8", "space_group": "C2/m", "property": "band gap", "method": {"name": "HSE06, without phonons or spin–orbit coupling, but for the values that name the coupling", "program": "dft"}, "notes": ["Coordinates of k are in the reciprocal axes of the conventional cell."], "values": {"band_gap_eV": 8.5, "gap_type": "indirect", "valence_top_at": "zone-boundary point k = (1, 0, −0.5)", "conduction_bottom_at": "Γ", "least_direct_gap_eV": 8.7, "least_direct_gap_at": "Γ", "band_gap_with_spin_orbit_eV": 8.5}, "structure": {"cell": {"a": 8.045, "b": 5.289, "c": 7.637, "beta": 95.6}, "sites": [["Ba", "2a", 0, 0, 0], ["Zn", "2c", 0, 0, 0.5], ["Be", "4i", 0.3761, 0, 0.7107], ["F", "4i", 0.2405, 0, 0.5588], ["F", "4i", 0.3153, 0, 0.8998], ["F", "8j", 0.0138, 0.2587, 0.2992]], "relaxed_in": "r²SCAN", "starting_structure": "a calculated one from the Alexandria database"}, "ground_state": {"method": "r²SCAN", "program": "dft", "energy_above_hull_meV_per_atom": 36, "band_gap_eV": 6.74, "magnetic_order": "none"}, "notes_on_the_results": {"notes": ["Spin–orbit coupling doesn't change the gap in r²SCAN on this structure, and so is taken not to change HSE06's."], "on_the_method": {"known_error": "In our tests on 19 halides to which it gave over 6 eV, HSE06 was 2 eV narrower than the measured gap on average."}}, "run_times": {"this_property": ["HSE06 single point with band energies (12 atoms, 36 k-points, bands at 4 k-points): 13 s on 16 vCPUs (Intel Xeon).", "r²SCAN+SOC single point with band energies (12 atoms, 63 k-points, with a search for the band edges over many further k-points): 14 s on 16 vCPUs (Intel Xeon).", "Together these used 7.2 vCPU-minutes.", "Of these, the runs added for a study of the band edges with spin–orbit coupling (methods run: r²SCAN+SOC) used 3.7 vCPU-minutes.", "A calculation may also rest on runs that weren't added for it."]}}